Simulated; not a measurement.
{"formula": "Ga2SiO4F2", "space_group": "Pnma", "property": "large polarons", "method": {"name": "r²SCAN, by Fröhlich's model and Feynman's solution of it, from the band masses, the Born charges and the vibrations at Γ", "program": "dft", "known_error": "In our tests on six simple semiconductors and halides, the electrons' coupling lay within 20% of the value that follows from measurements in five (listed by Devreese, arXiv:cond-mat/0004497) and was half of it in CuCl (whose measured phonon we took from memory), and holes, edges of d or f bands and compounds of Pb, Bi or Po weren't tested."}, "notes": ["Masses are in electron masses, at the polar phonons' energy from each band edge, and α is the Fröhlich coupling. The model leaves out short-range forces, which can trap a carrier whatever its α.", "The remaining notes are on the crystal's structure and ground state.", "The gap in r²SCAN is typically 20 to 30% too narrow, by our tests."], "caution": "Some of these results are doubtful; see the notes after them.", "values": {"electron_frohlich_coupling": 1.87, "electron_polaron_binding_meV": 147, "electron_polaron_mass_m_e": 0.58, "hole_frohlich_coupling": 5.28, "hole_polaron_binding_meV": 438, "hole_polaron_mass_m_e": null, "mean_longitudinal_polar_phonon_meV": 77}, "structure": {"cell": {"a": 9.043, "b": 8.64, "c": 4.748}, "sites": [["Ga", "8d", 0.1287, 0.0843, 0.0992], ["Si", "4c", 0.4388, 0.25, 0.8965], ["O", "4c", 0.0269, 0.25, 0.3008], ["O", "4c", 0.2593, 0.25, 0.9556], ["O", "8d", 0.0111, 0.5954, 0.2172], ["F", "8d", 0.2483, 0.5648, 0.918]], "relaxed_in": "r²SCAN", "starting_structure": "a guess, made by putting other elements into another crystal's structure, and relaxing or resizing it with learned potentials"}, "ground_state": {"method": "r²SCAN", "program": "dft", "energy_above_hull_meV_per_atom": 0, "magnetic_order": "none"}, "notes_on_the_results": {"notes": ["ε∞ is 2.93 and ε₀ is 7.86, and 1/ε∞ − 1/ε₀, as a mean over directions, is 0.214. The longitudinal polar modes that screen most lie between 45 and 122 meV.", "Electrons, at Γ: the conductivity mass is 0.41, and α uses ⟨√m⟩² = 0.41. Summed over the polar modes, α is 1.87, and with a mean phonon of 77 meV the length √(ħ/2mω) is 11.1 Å. The polaron is bound by 147 meV, and its mass is 0.58.", "Holes, at Γ: the conductivity mass is 3.0, and α uses ⟨√m⟩² = 3.2. Summed over the polar modes, α is 5.28, and with a mean phonon of 77 meV the length √(ħ/2mω) is 3.9 Å. The polaron is bound by 438 meV, and its mass is 19. With the band's anisotropy, the coupling is taken to add to the polaron's mass as α = 5.90 would in a round band. By direction and band, the masses run from about 1.8 to 8.3 or more, so one mass stands for them only roughly. The polaron's mass counts as no value, since at so strong a coupling it rises steeply with any error in α, and the carrier may trap itself."]}, "run_times": {"this_property": ["r²SCAN DFPT Γ-point phonons, permittivity and Born charges with their ground state (36 atoms, 24 k-points, further k-points of its own for the field's response): 1.9 min on 16 vCPUs (Intel Xeon).", "r²SCAN single point with band energies (36 atoms, 24 k-points, bands at 56 k-points): 20 s on 16 vCPUs (Intel Xeon).", "Together these used 37 vCPU-minutes."]}}